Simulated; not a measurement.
{"series": "A molecule breaks one of a surface atom's bonds (the etchant: HCl; the proton's relay: none; the atom's end groups: H; the atom's bonds to the solid: 3; the kind of bond: an end group's)", "what_changes": "the surface and its site", "about": "These values are gathered from the members' own records, and the series may have further members that aren't given here. A pair of members is compared in the methods that have both. The methods disagree on it if two put it in opposite orders, each by more than any stated margin, and it's otherwise too close to tell if one is within that margin. Signs are counted likewise. A percentage is null where the mean size is within the margin. Agreement between methods doesn't show that they're right.", "quantities": [{"quantity": "the barrier from the lowest earlier minimum on the surface to the saddle, in eV", "methods_and_checks": ["Plane-wave PAW DFT on slabs in VASP 6.6.1, with no zero-point terms. A learned potential proposed the structures, r²SCAN+rVV10 converged them, and any other method is a single point on those. Where 17 saddles from the same search were set against experiments, mostly for small molecules on silicon and metals, r²SCAN+rVV10's energy from the gas was off by 0.38 eV on average (70% of their mean size), and too low in 16. Against seven measured activation energies of eliminations from silanes, halodisilanes and germanes in the gas, r²SCAN+rVV10 with zero-point terms was off by 0.18 eV on average (8%), and missed our mark on the changes between like reactions (0.28 eV off, or about 100% of their mean size). On those molecules ωB97M-V (7%) and CCSD(T) (5%) met our marks. The highest step of one atom's removal didn't predict the measured activation energies of eight whole etches of Si and SiO₂, and missed our mark. Three of those, all by halogens or their atoms, had a stage for which no path to a stable product was found, and the other five were off by 0.8 eV on average (about 80%). These checks, and any counts of repeated searches, are from calculations in our DFT code, another code. The quickest 26 of 28 steps that were searched afresh in both codes had the same sort of outcome, though in one a search found only a part of the path. Their r²SCAN+rVV10 barriers and other energies differed by a mean 0.018 eV (under 2%), and by at most 0.05 eV but for two reaction energies (0.13 and 0.28 eV), whose searches probably found different products. The other 2 weren't compared. RPBE has no dispersion term, so can put a state that dispersion binds, as it does a large adsorbed molecule, far too high. The methods' agreement is therefore also counted without it. A value “on a cluster” is a hybrid's on the slab, corrected to the named method on a cluster that is cut from it, and so isn't independent of that hybrid's."], "members": [{"member": "4H-SiC(000-1), with one H on each top C atom; site 1; (*Si)₃CH; bond to H", "note": "Its own record lists a doubt.", "r²SCAN+rVV10": 3.48, "HSE06-D3(BJ)": 3.78, "rev-vdW-DF2": 3.21, "RPBE": 3.47, "ωB97M-V on a cluster": 4.02}, {"member": "4H-SiC(0001), with one H on each top Si atom; site 1; (*C)₃SiH; bond to H", "note": "Its own record lists a doubt.", "r²SCAN+rVV10": 1.7, "CCSD(T) on a cluster": 1.97, "HSE06-D3(BJ)": 1.73, "rev-vdW-DF2": 1.61, "RPBE": 1.96, "ωB97M-V on a cluster": 1.86}, {"member": "Ge(100)-(2×1), with one H on each dimer atom; site 1; (*Ge)₂(*GeH)GeH; bond to H", "r²SCAN+rVV10": 1.14, "CCSD(T) on a cluster": 1.45, "HSE06-D3(BJ)": 1.21, "rev-vdW-DF2": 1.01, "RPBE": 1.26, "ωB97M-V on a cluster": 1.3}, {"member": "Ge(110), with one H on each top Ge atom; site 1; (*Ge)(*GeH)₂GeH; bond to H", "note": "Its own record lists a doubt.", "r²SCAN+rVV10": 1.31, "CCSD(T) on a cluster": 1.66, "HSE06-D3(BJ)": 1.39, "rev-vdW-DF2": 1.18, "RPBE": 1.44, "ωB97M-V on a cluster": 1.52}, {"member": "Ge(111), with one H on each top Ge atom; site 1; (*Ge)₃GeH; bond to H", "r²SCAN+rVV10": 1.18, "CCSD(T) on a cluster": 1.54, "HSE06-D3(BJ)": 1.28, "rev-vdW-DF2": 1.04, "RPBE": 1.33, "ωB97M-V on a cluster": 1.37}, {"member": "Si(110), with one H on each top Si atom; site 1; (*Si)(*SiH)₂SiH; bond to H", "r²SCAN+rVV10": 1.36, "CCSD(T) on a cluster": 1.66, "HSE06-D3(BJ)": 1.43, "rev-vdW-DF2": 1.26, "RPBE": 1.49, "ωB97M-V on a cluster": 1.55}, {"member": "diamond(100)-(2×1), with one H on each dimer atom; site 1; (*C)₂(*CH)CH; bond to H", "r²SCAN+rVV10": 3.21, "CCSD(T) on a cluster": 3.86, "HSE06-D3(BJ)": 3.47, "rev-vdW-DF2": 3.03, "RPBE": 3.15, "ωB97M-V on a cluster": 3.6}, {"member": "diamond(111), with one H on each top C atom; site 1; (*C)₃CH; bond to H", "note": "Its own record lists a doubt. Its saddle is very loose, or another motion's.", "r²SCAN+rVV10": 2.84, "CCSD(T) on a cluster": 3.51, "HSE06-D3(BJ)": 3.12, "rev-vdW-DF2": 2.66, "RPBE": 2.74, "ωB97M-V on a cluster": 3.23}, {"member": "α-cristobalite SiO₂(101) with 4.9 Si–H per nm²; site 1; (*O)₃SiH; bond to H", "r²SCAN+rVV10": 1.7, "CCSD(T) on a cluster": 2.03, "HSE06-D3(BJ)": 1.78, "rev-vdW-DF2": 1.7, "RPBE": 1.85, "ωB97M-V on a cluster": 1.92}, {"member": "α-cristobalite SiO₂(101) with 4.9 single silanols per nm²; site 1; (*O)₃SiH; bond to H", "r²SCAN+rVV10": 1.71, "CCSD(T) on a cluster": 2.04, "HSE06-D3(BJ)": 1.8, "rev-vdW-DF2": 1.73, "RPBE": 1.92, "ωB97M-V on a cluster": 1.93}, {"member": "β-Si₃N₄(0001) with 6.0 NH₂ and 6.0 NH per nm²; site 1; (*N)₂(*NH)SiH; bond to H", "note": "Its own record lists a doubt. In its adsorbed complex a proton is shared or has passed to a base.", "r²SCAN+rVV10": 1.93, "CCSD(T) on a cluster": 2.06, "HSE06-D3(BJ)": 2.01, "rev-vdW-DF2": 1.87, "RPBE": 1.82, "ωB97M-V on a cluster": 1.99}, {"member": "β-Si₃N₄(0001) with 6.0 Si–H and 6.0 NH per nm²; site 1; (*N)₂(*NH)SiH; bond to H", "note": "Its own record lists a doubt. In its adsorbed complex a proton is shared or has passed to a base.", "r²SCAN+rVV10": 1.62, "CCSD(T) on a cluster": 1.76, "HSE06-D3(BJ)": 1.69, "rev-vdW-DF2": 1.59, "RPBE": 1.43, "ωB97M-V on a cluster": 1.73}], "agreement": {"margin": 0.03, "all methods but RPBE and ωB97M-V on a cluster and CCSD(T) on a cluster": {"on_each_member's_sign": {"agree": 12, "disagree": 0}, "on_each_pair's_order": {"agree": 61, "disagree": 0, "too_close_to_tell": 5}}, "all methods": {"on_each_member's_sign": {"agree": 12, "disagree": 0}, "on_each_pair's_order": {"agree": 55, "disagree": 5, "too_close_to_tell": 6}}, "HSE06-D3(BJ) against r²SCAN+rVV10": {"on_each_member's_sign": {"agree": 12, "disagree": 0}, "on_each_pair's_order": {"agree": 63, "disagree": 0, "too_close_to_tell": 3}, "mean_difference": 0.126, "mean_absolute_difference_as_percent_of_the_mean_size": 6.5, "mean_absolute_difference_in_changes_between_members_as_percent_of_their_mean_size": 11.0}, "rev-vdW-DF2 against r²SCAN+rVV10": {"on_each_member's_sign": {"agree": 12, "disagree": 0}, "on_each_pair's_order": {"agree": 61, "disagree": 0, "too_close_to_tell": 5}, "mean_difference": -0.107, "mean_absolute_difference_as_percent_of_the_mean_size": 5.7, "mean_absolute_difference_in_changes_between_members_as_percent_of_their_mean_size": 11.1}, "RPBE against r²SCAN+rVV10": {"on_each_member's_sign": {"agree": 12, "disagree": 0}, "on_each_pair's_order": {"agree": 58, "disagree": 3, "too_close_to_tell": 5}, "mean_difference": 0.0567, "mean_absolute_difference_as_percent_of_the_mean_size": 7.0, "mean_absolute_difference_in_changes_between_members_as_percent_of_their_mean_size": 19.1}, "ωB97M-V on a cluster against r²SCAN+rVV10": {"on_each_member's_sign": {"agree": 12, "disagree": 0}, "on_each_pair's_order": {"agree": 62, "disagree": 0, "too_close_to_tell": 4}, "mean_difference": 0.237, "mean_absolute_difference_as_percent_of_the_mean_size": 12.3, "mean_absolute_difference_in_changes_between_members_as_percent_of_their_mean_size": 17.0}, "CCSD(T) on a cluster against r²SCAN+rVV10": {"on_each_member's_sign": {"agree": 11, "disagree": 0}, "on_each_pair's_order": {"agree": 49, "disagree": 0, "too_close_to_tell": 6}, "mean_difference": 0.349, "mean_absolute_difference_as_percent_of_the_mean_size": 19.5, "mean_absolute_difference_in_changes_between_members_as_percent_of_their_mean_size": 26.1}}}, {"quantity": "the largest rise on the whole way from the reactants to the products, any desorption included, in eV", "methods_and_checks": ["Plane-wave PAW DFT on slabs in VASP 6.6.1, with no zero-point terms. A learned potential proposed the structures, r²SCAN+rVV10 converged them, and any other method is a single point on those. Where 17 saddles from the same search were set against experiments, mostly for small molecules on silicon and metals, r²SCAN+rVV10's energy from the gas was off by 0.38 eV on average (70% of their mean size), and too low in 16. Against seven measured activation energies of eliminations from silanes, halodisilanes and germanes in the gas, r²SCAN+rVV10 with zero-point terms was off by 0.18 eV on average (8%), and missed our mark on the changes between like reactions (0.28 eV off, or about 100% of their mean size). On those molecules ωB97M-V (7%) and CCSD(T) (5%) met our marks. The highest step of one atom's removal didn't predict the measured activation energies of eight whole etches of Si and SiO₂, and missed our mark. Three of those, all by halogens or their atoms, had a stage for which no path to a stable product was found, and the other five were off by 0.8 eV on average (about 80%). These checks, and any counts of repeated searches, are from calculations in our DFT code, another code. The quickest 26 of 28 steps that were searched afresh in both codes had the same sort of outcome, though in one a search found only a part of the path. Their r²SCAN+rVV10 barriers and other energies differed by a mean 0.018 eV (under 2%), and by at most 0.05 eV but for two reaction energies (0.13 and 0.28 eV), whose searches probably found different products. The other 2 weren't compared. RPBE has no dispersion term, so can put a state that dispersion binds, as it does a large adsorbed molecule, far too high. The methods' agreement is therefore also counted without it. A value “on a cluster” is a hybrid's on the slab, corrected to the named method on a cluster that is cut from it, and so isn't independent of that hybrid's."], "members": [{"member": "4H-SiC(000-1), with one H on each top C atom; site 1; (*Si)₃CH; bond to H", "note": "Its own record lists a doubt.", "r²SCAN+rVV10": 3.48, "HSE06-D3(BJ)": 3.78, "rev-vdW-DF2": 3.21, "RPBE": 3.53, "ωB97M-V on a cluster": 4.02}, {"member": "4H-SiC(0001), with one H on each top Si atom; site 1; (*C)₃SiH; bond to H", "note": "Its own record lists a doubt.", "r²SCAN+rVV10": 1.7, "CCSD(T) on a cluster": 1.97, "HSE06-D3(BJ)": 1.73, "rev-vdW-DF2": 1.61, "RPBE": 1.99, "ωB97M-V on a cluster": 1.86}, {"member": "Ge(100)-(2×1), with one H on each dimer atom; site 1; (*Ge)₂(*GeH)GeH; bond to H", "r²SCAN+rVV10": 1.14, "CCSD(T) on a cluster": 1.45, "HSE06-D3(BJ)": 1.21, "rev-vdW-DF2": 1.01, "RPBE": 1.4, "ωB97M-V on a cluster": 1.3}, {"member": "Ge(110), with one H on each top Ge atom; site 1; (*Ge)(*GeH)₂GeH; bond to H", "note": "Its own record lists a doubt.", "r²SCAN+rVV10": 1.31, "CCSD(T) on a cluster": 1.66, "HSE06-D3(BJ)": 1.39, "rev-vdW-DF2": 1.18, "RPBE": 1.44, "ωB97M-V on a cluster": 1.52}, {"member": "Ge(111), with one H on each top Ge atom; site 1; (*Ge)₃GeH; bond to H", "r²SCAN+rVV10": 1.18, "CCSD(T) on a cluster": 1.54, "HSE06-D3(BJ)": 1.28, "rev-vdW-DF2": 1.04, "RPBE": 1.36, "ωB97M-V on a cluster": 1.37}, {"member": "Si(110), with one H on each top Si atom; site 1; (*Si)(*SiH)₂SiH; bond to H", "r²SCAN+rVV10": 1.36, "CCSD(T) on a cluster": 1.66, "HSE06-D3(BJ)": 1.43, "rev-vdW-DF2": 1.26, "RPBE": 1.52, "ωB97M-V on a cluster": 1.55}, {"member": "diamond(100)-(2×1), with one H on each dimer atom; site 1; (*C)₂(*CH)CH; bond to H", "r²SCAN+rVV10": 3.21, "CCSD(T) on a cluster": 3.86, "HSE06-D3(BJ)": 3.47, "rev-vdW-DF2": 3.03, "RPBE": 3.22, "ωB97M-V on a cluster": 3.6}, {"member": "diamond(111), with one H on each top C atom; site 1; (*C)₃CH; bond to H", "note": "Its own record lists a doubt. Its saddle is very loose, or another motion's.", "r²SCAN+rVV10": 2.84, "CCSD(T) on a cluster": 3.51, "HSE06-D3(BJ)": 3.12, "rev-vdW-DF2": 2.66, "RPBE": 2.78, "ωB97M-V on a cluster": 3.23}, {"member": "α-cristobalite SiO₂(101) with 4.9 Si–H per nm²; site 1; (*O)₃SiH; bond to H", "r²SCAN+rVV10": 1.7, "CCSD(T) on a cluster": 2.03, "HSE06-D3(BJ)": 1.78, "rev-vdW-DF2": 1.7, "RPBE": 1.92, "ωB97M-V on a cluster": 1.92}, {"member": "α-cristobalite SiO₂(101) with 4.9 single silanols per nm²; site 1; (*O)₃SiH; bond to H", "r²SCAN+rVV10": 1.71, "CCSD(T) on a cluster": 2.04, "HSE06-D3(BJ)": 1.8, "rev-vdW-DF2": 1.73, "RPBE": 1.92, "ωB97M-V on a cluster": 1.93}, {"member": "β-Si₃N₄(0001) with 6.0 NH₂ and 6.0 NH per nm²; site 1; (*N)₂(*NH)SiH; bond to H", "note": "Its own record lists a doubt. In its adsorbed complex a proton is shared or has passed to a base.", "r²SCAN+rVV10": 1.93, "CCSD(T) on a cluster": 2.06, "HSE06-D3(BJ)": 2.01, "rev-vdW-DF2": 1.87, "RPBE": 1.82, "ωB97M-V on a cluster": 1.99}, {"member": "β-Si₃N₄(0001) with 6.0 Si–H and 6.0 NH per nm²; site 1; (*N)₂(*NH)SiH; bond to H", "note": "Its own record lists a doubt. In its adsorbed complex a proton is shared or has passed to a base.", "r²SCAN+rVV10": 1.62, "CCSD(T) on a cluster": 1.76, "HSE06-D3(BJ)": 1.69, "rev-vdW-DF2": 1.59, "RPBE": 1.52, "ωB97M-V on a cluster": 1.73}], "agreement": {"margin": 0.03, "all methods but RPBE and ωB97M-V on a cluster and CCSD(T) on a cluster": {"on_each_member's_sign": {"agree": 12, "disagree": 0}, "on_each_pair's_order": {"agree": 61, "disagree": 0, "too_close_to_tell": 5}}, "all methods": {"on_each_member's_sign": {"agree": 12, "disagree": 0}, "on_each_pair's_order": {"agree": 56, "disagree": 6, "too_close_to_tell": 4}}, "HSE06-D3(BJ) against r²SCAN+rVV10": {"on_each_member's_sign": {"agree": 12, "disagree": 0}, "on_each_pair's_order": {"agree": 63, "disagree": 0, "too_close_to_tell": 3}, "mean_difference": 0.126, "mean_absolute_difference_as_percent_of_the_mean_size": 6.5, "mean_absolute_difference_in_changes_between_members_as_percent_of_their_mean_size": 11.0}, "rev-vdW-DF2 against r²SCAN+rVV10": {"on_each_member's_sign": {"agree": 12, "disagree": 0}, "on_each_pair's_order": {"agree": 61, "disagree": 0, "too_close_to_tell": 5}, "mean_difference": -0.107, "mean_absolute_difference_as_percent_of_the_mean_size": 5.7, "mean_absolute_difference_in_changes_between_members_as_percent_of_their_mean_size": 11.1}, "RPBE against r²SCAN+rVV10": {"on_each_member's_sign": {"agree": 12, "disagree": 0}, "on_each_pair's_order": {"agree": 58, "disagree": 4, "too_close_to_tell": 4}, "mean_difference": 0.103, "mean_absolute_difference_as_percent_of_the_mean_size": 7.7, "mean_absolute_difference_in_changes_between_members_as_percent_of_their_mean_size": 19.1}, "ωB97M-V on a cluster against r²SCAN+rVV10": {"on_each_member's_sign": {"agree": 12, "disagree": 0}, "on_each_pair's_order": {"agree": 62, "disagree": 0, "too_close_to_tell": 4}, "mean_difference": 0.237, "mean_absolute_difference_as_percent_of_the_mean_size": 12.3, "mean_absolute_difference_in_changes_between_members_as_percent_of_their_mean_size": 17.0}, "CCSD(T) on a cluster against r²SCAN+rVV10": {"on_each_member's_sign": {"agree": 11, "disagree": 0}, "on_each_pair's_order": {"agree": 49, "disagree": 0, "too_close_to_tell": 6}, "mean_difference": 0.349, "mean_absolute_difference_as_percent_of_the_mean_size": 19.5, "mean_absolute_difference_in_changes_between_members_as_percent_of_their_mean_size": 26.1}}}, {"quantity": "the saddle's energy from the gas, in eV", "methods_and_checks": ["Plane-wave PAW DFT on slabs in VASP 6.6.1, with no zero-point terms. A learned potential proposed the structures, r²SCAN+rVV10 converged them, and any other method is a single point on those. Where 17 saddles from the same search were set against experiments, mostly for small molecules on silicon and metals, r²SCAN+rVV10's energy from the gas was off by 0.38 eV on average (70% of their mean size), and too low in 16. Against seven measured activation energies of eliminations from silanes, halodisilanes and germanes in the gas, r²SCAN+rVV10 with zero-point terms was off by 0.18 eV on average (8%), and missed our mark on the changes between like reactions (0.28 eV off, or about 100% of their mean size). On those molecules ωB97M-V (7%) and CCSD(T) (5%) met our marks. The highest step of one atom's removal didn't predict the measured activation energies of eight whole etches of Si and SiO₂, and missed our mark. Three of those, all by halogens or their atoms, had a stage for which no path to a stable product was found, and the other five were off by 0.8 eV on average (about 80%). These checks, and any counts of repeated searches, are from calculations in our DFT code, another code. The quickest 26 of 28 steps that were searched afresh in both codes had the same sort of outcome, though in one a search found only a part of the path. Their r²SCAN+rVV10 barriers and other energies differed by a mean 0.018 eV (under 2%), and by at most 0.05 eV but for two reaction energies (0.13 and 0.28 eV), whose searches probably found different products. The other 2 weren't compared. RPBE has no dispersion term, so can put a state that dispersion binds, as it does a large adsorbed molecule, far too high. The methods' agreement is therefore also counted without it. A value “on a cluster” is a hybrid's on the slab, corrected to the named method on a cluster that is cut from it, and so isn't independent of that hybrid's."], "members": [{"member": "4H-SiC(000-1), with one H on each top C atom; site 1; (*Si)₃CH; bond to H", "note": "Its own record lists a doubt.", "r²SCAN+rVV10": 3.3, "HSE06-D3(BJ)": 3.55, "rev-vdW-DF2": 3.05, "RPBE": 3.53, "ωB97M-V on a cluster": 3.82}, {"member": "4H-SiC(0001), with one H on each top Si atom; site 1; (*C)₃SiH; bond to H", "note": "Its own record lists a doubt.", "r²SCAN+rVV10": 1.58, "CCSD(T) on a cluster": 1.84, "HSE06-D3(BJ)": 1.56, "rev-vdW-DF2": 1.49, "RPBE": 1.99, "ωB97M-V on a cluster": 1.72}, {"member": "Ge(100)-(2×1), with one H on each dimer atom; site 1; (*Ge)₂(*GeH)GeH; bond to H", "r²SCAN+rVV10": 0.93, "CCSD(T) on a cluster": 1.25, "HSE06-D3(BJ)": 0.96, "rev-vdW-DF2": 0.81, "RPBE": 1.4, "ωB97M-V on a cluster": 1.1}, {"member": "Ge(110), with one H on each top Ge atom; site 1; (*Ge)(*GeH)₂GeH; bond to H", "note": "Its own record lists a doubt.", "r²SCAN+rVV10": 1.16, "CCSD(T) on a cluster": 1.52, "HSE06-D3(BJ)": 1.21, "rev-vdW-DF2": 1.02, "RPBE": 1.47, "ωB97M-V on a cluster": 1.38}, {"member": "Ge(111), with one H on each top Ge atom; site 1; (*Ge)₃GeH; bond to H", "r²SCAN+rVV10": 1.04, "CCSD(T) on a cluster": 1.41, "HSE06-D3(BJ)": 1.1, "rev-vdW-DF2": 0.88, "RPBE": 1.36, "ωB97M-V on a cluster": 1.24}, {"member": "Si(110), with one H on each top Si atom; site 1; (*Si)(*SiH)₂SiH; bond to H", "r²SCAN+rVV10": 1.23, "CCSD(T) on a cluster": 1.54, "HSE06-D3(BJ)": 1.27, "rev-vdW-DF2": 1.12, "RPBE": 1.52, "ωB97M-V on a cluster": 1.42}, {"member": "diamond(100)-(2×1), with one H on each dimer atom; site 1; (*C)₂(*CH)CH; bond to H", "r²SCAN+rVV10": 3.06, "CCSD(T) on a cluster": 3.72, "HSE06-D3(BJ)": 3.32, "rev-vdW-DF2": 2.9, "RPBE": 3.22, "ωB97M-V on a cluster": 3.46}, {"member": "diamond(111), with one H on each top C atom; site 1; (*C)₃CH; bond to H", "note": "Its own record lists a doubt. Its saddle is very loose, or another motion's.", "r²SCAN+rVV10": 2.69, "CCSD(T) on a cluster": 3.37, "HSE06-D3(BJ)": 2.96, "rev-vdW-DF2": 2.53, "RPBE": 2.78, "ωB97M-V on a cluster": 3.09}, {"member": "α-cristobalite SiO₂(101) with 4.9 Si–H per nm²; site 1; (*O)₃SiH; bond to H", "r²SCAN+rVV10": 1.43, "CCSD(T) on a cluster": 1.81, "HSE06-D3(BJ)": 1.51, "rev-vdW-DF2": 1.45, "RPBE": 1.92, "ωB97M-V on a cluster": 1.69}, {"member": "α-cristobalite SiO₂(101) with 4.9 single silanols per nm²; site 1; (*O)₃SiH; bond to H", "r²SCAN+rVV10": 1.22, "CCSD(T) on a cluster": 1.56, "HSE06-D3(BJ)": 1.3, "rev-vdW-DF2": 1.26, "RPBE": 1.75, "ωB97M-V on a cluster": 1.44}, {"member": "β-Si₃N₄(0001) with 6.0 NH₂ and 6.0 NH per nm²; site 1; (*N)₂(*NH)SiH; bond to H", "note": "Its own record lists a doubt. In its adsorbed complex a proton is shared or has passed to a base.", "r²SCAN+rVV10": 0.8, "CCSD(T) on a cluster": 1.09, "HSE06-D3(BJ)": 0.85, "rev-vdW-DF2": 0.8, "RPBE": 1.29, "ωB97M-V on a cluster": 0.95}, {"member": "β-Si₃N₄(0001) with 6.0 Si–H and 6.0 NH per nm²; site 1; (*N)₂(*NH)SiH; bond to H", "note": "Its own record lists a doubt. In its adsorbed complex a proton is shared or has passed to a base.", "r²SCAN+rVV10": 1.13, "CCSD(T) on a cluster": 1.41, "HSE06-D3(BJ)": 1.15, "rev-vdW-DF2": 1.1, "RPBE": 1.52, "ωB97M-V on a cluster": 1.3}], "agreement": {"margin": 0.03, "all methods but RPBE and ωB97M-V on a cluster and CCSD(T) on a cluster": {"on_each_member's_sign": {"agree": 12, "disagree": 0}, "on_each_pair's_order": {"agree": 62, "disagree": 1, "too_close_to_tell": 3}}, "all methods": {"on_each_member's_sign": {"agree": 12, "disagree": 0}, "on_each_pair's_order": {"agree": 58, "disagree": 2, "too_close_to_tell": 6}}, "HSE06-D3(BJ) against r²SCAN+rVV10": {"on_each_member's_sign": {"agree": 12, "disagree": 0}, "on_each_pair's_order": {"agree": 64, "disagree": 0, "too_close_to_tell": 2}, "mean_difference": 0.0975, "mean_absolute_difference_as_percent_of_the_mean_size": 6.2, "mean_absolute_difference_in_changes_between_members_as_percent_of_their_mean_size": 11.7}, "rev-vdW-DF2 against r²SCAN+rVV10": {"on_each_member's_sign": {"agree": 12, "disagree": 0}, "on_each_pair's_order": {"agree": 62, "disagree": 0, "too_close_to_tell": 4}, "mean_difference": -0.0967, "mean_absolute_difference_as_percent_of_the_mean_size": 6.5, "mean_absolute_difference_in_changes_between_members_as_percent_of_their_mean_size": 11.0}, "RPBE against r²SCAN+rVV10": {"on_each_member's_sign": {"agree": 12, "disagree": 0}, "on_each_pair's_order": {"agree": 62, "disagree": 1, "too_close_to_tell": 3}, "mean_difference": 0.348, "mean_absolute_difference_as_percent_of_the_mean_size": 21.4, "mean_absolute_difference_in_changes_between_members_as_percent_of_their_mean_size": 17.8}, "ωB97M-V on a cluster against r²SCAN+rVV10": {"on_each_member's_sign": {"agree": 12, "disagree": 0}, "on_each_pair's_order": {"agree": 63, "disagree": 0, "too_close_to_tell": 3}, "mean_difference": 0.253, "mean_absolute_difference_as_percent_of_the_mean_size": 15.5, "mean_absolute_difference_in_changes_between_members_as_percent_of_their_mean_size": 14.0}, "CCSD(T) on a cluster against r²SCAN+rVV10": {"on_each_member's_sign": {"agree": 11, "disagree": 0}, "on_each_pair's_order": {"agree": 50, "disagree": 0, "too_close_to_tell": 5}, "mean_difference": 0.386, "mean_absolute_difference_as_percent_of_the_mean_size": 26.1, "mean_absolute_difference_in_changes_between_members_as_percent_of_their_mean_size": 19.6}}}, {"quantity": "the adsorption energy, in eV", "methods_and_checks": ["Plane-wave PAW DFT on slabs in VASP 6.6.1, with no zero-point terms. A learned potential proposed the structures, r²SCAN+rVV10 converged them, and any other method is a single point on those. Where 17 saddles from the same search were set against experiments, mostly for small molecules on silicon and metals, r²SCAN+rVV10's energy from the gas was off by 0.38 eV on average (70% of their mean size), and too low in 16. Against seven measured activation energies of eliminations from silanes, halodisilanes and germanes in the gas, r²SCAN+rVV10 with zero-point terms was off by 0.18 eV on average (8%), and missed our mark on the changes between like reactions (0.28 eV off, or about 100% of their mean size). On those molecules ωB97M-V (7%) and CCSD(T) (5%) met our marks. The highest step of one atom's removal didn't predict the measured activation energies of eight whole etches of Si and SiO₂, and missed our mark. Three of those, all by halogens or their atoms, had a stage for which no path to a stable product was found, and the other five were off by 0.8 eV on average (about 80%). These checks, and any counts of repeated searches, are from calculations in our DFT code, another code. The quickest 26 of 28 steps that were searched afresh in both codes had the same sort of outcome, though in one a search found only a part of the path. Their r²SCAN+rVV10 barriers and other energies differed by a mean 0.018 eV (under 2%), and by at most 0.05 eV but for two reaction energies (0.13 and 0.28 eV), whose searches probably found different products. The other 2 weren't compared. RPBE has no dispersion term, so can put a state that dispersion binds, as it does a large adsorbed molecule, far too high. The methods' agreement is therefore also counted without it. A value “on a cluster” is a hybrid's on the slab, corrected to the named method on a cluster that is cut from it, and so isn't independent of that hybrid's."], "members": [{"member": "4H-SiC(000-1), with one H on each top C atom; site 1; (*Si)₃CH; bond to H", "note": "Its own record lists a doubt.", "r²SCAN+rVV10": -0.18, "CCSD(T) on a cluster": -0.2, "HSE06-D3(BJ)": -0.22, "rev-vdW-DF2": -0.17, "RPBE": 0.07, "ωB97M-V on a cluster": -0.2}, {"member": "4H-SiC(0001), with one H on each top Si atom; site 1; (*C)₃SiH; bond to H", "note": "Its own record lists a doubt.", "r²SCAN+rVV10": -0.12, "CCSD(T) on a cluster": -0.12, "HSE06-D3(BJ)": -0.17, "rev-vdW-DF2": -0.12, "RPBE": 0.03, "ωB97M-V on a cluster": -0.13}, {"member": "Ge(100)-(2×1), with one H on each dimer atom; site 1; (*Ge)₂(*GeH)GeH; bond to H", "r²SCAN+rVV10": -0.2, "CCSD(T) on a cluster": -0.2, "HSE06-D3(BJ)": -0.25, "rev-vdW-DF2": -0.21, "RPBE": 0.14, "ωB97M-V on a cluster": -0.21}, {"member": "Ge(110), with one H on each top Ge atom; site 1; (*Ge)(*GeH)₂GeH; bond to H", "note": "Its own record lists a doubt.", "r²SCAN+rVV10": -0.15, "CCSD(T) on a cluster": -0.14, "HSE06-D3(BJ)": -0.18, "rev-vdW-DF2": -0.16, "RPBE": 0.03, "ωB97M-V on a cluster": -0.14}, {"member": "Ge(111), with one H on each top Ge atom; site 1; (*Ge)₃GeH; bond to H", "r²SCAN+rVV10": -0.13, "CCSD(T) on a cluster": -0.13, "HSE06-D3(BJ)": -0.18, "rev-vdW-DF2": -0.15, "RPBE": 0.04, "ωB97M-V on a cluster": -0.13}, {"member": "Si(110), with one H on each top Si atom; site 1; (*Si)(*SiH)₂SiH; bond to H", "r²SCAN+rVV10": -0.13, "CCSD(T) on a cluster": -0.12, "HSE06-D3(BJ)": -0.16, "rev-vdW-DF2": -0.14, "RPBE": 0.03, "ωB97M-V on a cluster": -0.12}, {"member": "diamond(100)-(2×1), with one H on each dimer atom; site 1; (*C)₂(*CH)CH; bond to H", "r²SCAN+rVV10": -0.15, "CCSD(T) on a cluster": -0.14, "HSE06-D3(BJ)": -0.16, "rev-vdW-DF2": -0.13, "RPBE": 0.07, "ωB97M-V on a cluster": -0.14}, {"member": "diamond(111), with one H on each top C atom; site 1; (*C)₃CH; bond to H", "note": "Its own record lists a doubt.", "r²SCAN+rVV10": -0.15, "CCSD(T) on a cluster": -0.14, "HSE06-D3(BJ)": -0.16, "rev-vdW-DF2": -0.13, "RPBE": 0.04, "ωB97M-V on a cluster": -0.14}, {"member": "α-cristobalite SiO₂(101) with 4.9 Si–H per nm²; site 1; (*O)₃SiH; bond to H", "r²SCAN+rVV10": -0.27, "CCSD(T) on a cluster": -0.23, "HSE06-D3(BJ)": -0.26, "rev-vdW-DF2": -0.25, "RPBE": 0.07, "ωB97M-V on a cluster": -0.23}, {"member": "α-cristobalite SiO₂(101) with 4.9 single silanols per nm²; site 1; (*O)₃SiH; bond to H", "r²SCAN+rVV10": -0.49, "CCSD(T) on a cluster": -0.48, "HSE06-D3(BJ)": -0.5, "rev-vdW-DF2": -0.47, "RPBE": -0.17, "ωB97M-V on a cluster": -0.48}, {"member": "β-Si₃N₄(0001) with 6.0 NH₂ and 6.0 NH per nm²; site 1; (*N)₂(*NH)SiH; bond to H", "note": "Its own record lists a doubt. In its adsorbed complex a proton is shared or has passed to a base.", "r²SCAN+rVV10": -1.14, "CCSD(T) on a cluster": -0.98, "HSE06-D3(BJ)": -1.16, "rev-vdW-DF2": -1.06, "RPBE": -0.53, "ωB97M-V on a cluster": -1.04}, {"member": "β-Si₃N₄(0001) with 6.0 Si–H and 6.0 NH per nm²; site 1; (*N)₂(*NH)SiH; bond to H", "note": "Its own record lists a doubt. In its adsorbed complex a proton is shared or has passed to a base.", "r²SCAN+rVV10": -0.49, "CCSD(T) on a cluster": -0.36, "HSE06-D3(BJ)": -0.54, "rev-vdW-DF2": -0.49, "RPBE": 0.08, "ωB97M-V on a cluster": -0.43}], "agreement": {"margin": 0.03, "all methods but CCSD(T) on a cluster and RPBE and ωB97M-V on a cluster": {"on_each_member's_sign": {"agree": 12, "disagree": 0}, "on_each_pair's_order": {"agree": 43, "disagree": 0, "too_close_to_tell": 23}}, "all methods": {"on_each_member's_sign": {"agree": 2, "disagree": 7, "too_close_to_tell": 3}, "on_each_pair's_order": {"agree": 21, "disagree": 19, "too_close_to_tell": 26}}, "HSE06-D3(BJ) against r²SCAN+rVV10": {"on_each_member's_sign": {"agree": 12, "disagree": 0}, "on_each_pair's_order": {"agree": 45, "disagree": 0, "too_close_to_tell": 21}, "mean_difference": -0.0283, "mean_absolute_difference_as_percent_of_the_mean_size": 10.0, "mean_absolute_difference_in_changes_between_members_as_percent_of_their_mean_size": 8.8}, "rev-vdW-DF2 against r²SCAN+rVV10": {"on_each_member's_sign": {"agree": 12, "disagree": 0}, "on_each_pair's_order": {"agree": 44, "disagree": 0, "too_close_to_tell": 22}, "mean_difference": 0.01, "mean_absolute_difference_as_percent_of_the_mean_size": 6.1, "mean_absolute_difference_in_changes_between_members_as_percent_of_their_mean_size": 10.1}, "CCSD(T) on a cluster against r²SCAN+rVV10": {"on_each_member's_sign": {"agree": 12, "disagree": 0}, "on_each_pair's_order": {"agree": 44, "disagree": 0, "too_close_to_tell": 22}, "mean_difference": 0.03, "mean_absolute_difference_as_percent_of_the_mean_size": 11.1, "mean_absolute_difference_in_changes_between_members_as_percent_of_their_mean_size": 19.6}, "RPBE against r²SCAN+rVV10": {"on_each_member's_sign": {"agree": 2, "disagree": 7, "too_close_to_tell": 3}, "on_each_pair's_order": {"agree": 22, "disagree": 16, "too_close_to_tell": 28}, "mean_difference": 0.292, "mean_absolute_difference_as_percent_of_the_mean_size": 97.2, "mean_absolute_difference_in_changes_between_members_as_percent_of_their_mean_size": 62.8}, "ωB97M-V on a cluster against r²SCAN+rVV10": {"on_each_member's_sign": {"agree": 12, "disagree": 0}, "on_each_pair's_order": {"agree": 44, "disagree": 0, "too_close_to_tell": 22}, "mean_difference": 0.0175, "mean_absolute_difference_as_percent_of_the_mean_size": 8.1, "mean_absolute_difference_in_changes_between_members_as_percent_of_their_mean_size": 13.2}}}, {"quantity": "the reaction energy, in eV", "methods_and_checks": ["Plane-wave PAW DFT on slabs in VASP 6.6.1, with no zero-point terms. A learned potential proposed the structures, r²SCAN+rVV10 converged them, and any other method is a single point on those. Where 17 saddles from the same search were set against experiments, mostly for small molecules on silicon and metals, r²SCAN+rVV10's energy from the gas was off by 0.38 eV on average (70% of their mean size), and too low in 16. Against seven measured activation energies of eliminations from silanes, halodisilanes and germanes in the gas, r²SCAN+rVV10 with zero-point terms was off by 0.18 eV on average (8%), and missed our mark on the changes between like reactions (0.28 eV off, or about 100% of their mean size). On those molecules ωB97M-V (7%) and CCSD(T) (5%) met our marks. The highest step of one atom's removal didn't predict the measured activation energies of eight whole etches of Si and SiO₂, and missed our mark. Three of those, all by halogens or their atoms, had a stage for which no path to a stable product was found, and the other five were off by 0.8 eV on average (about 80%). These checks, and any counts of repeated searches, are from calculations in our DFT code, another code. The quickest 26 of 28 steps that were searched afresh in both codes had the same sort of outcome, though in one a search found only a part of the path. Their r²SCAN+rVV10 barriers and other energies differed by a mean 0.018 eV (under 2%), and by at most 0.05 eV but for two reaction energies (0.13 and 0.28 eV), whose searches probably found different products. The other 2 weren't compared. RPBE has no dispersion term, so can put a state that dispersion binds, as it does a large adsorbed molecule, far too high. The methods' agreement is therefore also counted without it. A value “on a cluster” is a hybrid's on the slab, corrected to the named method on a cluster that is cut from it, and so isn't independent of that hybrid's."], "members": [{"member": "4H-SiC(000-1), with one H on each top C atom; site 1; (*Si)₃CH; bond to H", "note": "Its own record lists a doubt.", "r²SCAN+rVV10": 0.68, "CCSD(T) on a cluster": 0.67, "HSE06-D3(BJ)": 0.7, "rev-vdW-DF2": 0.55, "RPBE": 0.96, "ωB97M-V on a cluster": 0.69}, {"member": "4H-SiC(0001), with one H on each top Si atom; site 1; (*C)₃SiH; bond to H", "note": "Its own record lists a doubt.", "r²SCAN+rVV10": -0.98, "CCSD(T) on a cluster": -0.96, "HSE06-D3(BJ)": -0.96, "rev-vdW-DF2": -0.96, "RPBE": -0.61, "ωB97M-V on a cluster": -0.98}, {"member": "Ge(100)-(2×1), with one H on each dimer atom; site 1; (*Ge)₂(*GeH)GeH; bond to H", "r²SCAN+rVV10": -0.7, "CCSD(T) on a cluster": -0.61, "HSE06-D3(BJ)": -0.66, "rev-vdW-DF2": -0.74, "RPBE": -0.55, "ωB97M-V on a cluster": -0.64}, {"member": "Ge(110), with one H on each top Ge atom; site 1; (*Ge)(*GeH)₂GeH; bond to H", "note": "Its own record lists a doubt.", "r²SCAN+rVV10": -0.73, "CCSD(T) on a cluster": -0.65, "HSE06-D3(BJ)": -0.69, "rev-vdW-DF2": -0.76, "RPBE": -0.47, "ωB97M-V on a cluster": -0.68}, {"member": "Ge(111), with one H on each top Ge atom; site 1; (*Ge)₃GeH; bond to H", "r²SCAN+rVV10": -0.74, "CCSD(T) on a cluster": -0.65, "HSE06-D3(BJ)": -0.7, "rev-vdW-DF2": -0.78, "RPBE": -0.56, "ωB97M-V on a cluster": -0.69}, {"member": "Si(110), with one H on each top Si atom; site 1; (*Si)(*SiH)₂SiH; bond to H", "r²SCAN+rVV10": -0.82, "CCSD(T) on a cluster": -0.78, "HSE06-D3(BJ)": -0.8, "rev-vdW-DF2": -0.85, "RPBE": -0.54, "ωB97M-V on a cluster": -0.81}, {"member": "diamond(100)-(2×1), with one H on each dimer atom; site 1; (*C)₂(*CH)CH; bond to H", "r²SCAN+rVV10": 0.57, "CCSD(T) on a cluster": 0.63, "HSE06-D3(BJ)": 0.64, "rev-vdW-DF2": 0.5, "RPBE": 0.94, "ωB97M-V on a cluster": 0.62}, {"member": "diamond(111), with one H on each top C atom; site 1; (*C)₃CH; bond to H", "note": "Its own record lists a doubt.", "r²SCAN+rVV10": 0.6, "CCSD(T) on a cluster": 0.65, "HSE06-D3(BJ)": 0.68, "rev-vdW-DF2": 0.52, "RPBE": 0.99, "ωB97M-V on a cluster": 0.65}, {"member": "α-cristobalite SiO₂(101) with 4.9 Si–H per nm²; site 1; (*O)₃SiH; bond to H", "r²SCAN+rVV10": -0.96, "CCSD(T) on a cluster": -0.9, "HSE06-D3(BJ)": -0.9, "rev-vdW-DF2": -0.9, "RPBE": -0.7, "ωB97M-V on a cluster": -0.92}, {"member": "α-cristobalite SiO₂(101) with 4.9 single silanols per nm²; site 1; (*O)₃SiH; bond to H", "r²SCAN+rVV10": -0.95, "CCSD(T) on a cluster": -0.9, "HSE06-D3(BJ)": -0.89, "rev-vdW-DF2": -0.87, "RPBE": -0.68, "ωB97M-V on a cluster": -0.91}, {"member": "β-Si₃N₄(0001) with 6.0 NH₂ and 6.0 NH per nm²; site 1; (*N)₂(*NH)SiH; bond to H", "note": "Its own record lists a doubt. In its adsorbed complex a proton is shared or has passed to a base.", "r²SCAN+rVV10": -1.05, "CCSD(T) on a cluster": -0.99, "HSE06-D3(BJ)": -1.0, "rev-vdW-DF2": -1.0, "RPBE": -0.65, "ωB97M-V on a cluster": -1.03}, {"member": "β-Si₃N₄(0001) with 6.0 Si–H and 6.0 NH per nm²; site 1; (*N)₂(*NH)SiH; bond to H", "note": "Its own record lists a doubt. In its adsorbed complex a proton is shared or has passed to a base.", "r²SCAN+rVV10": -0.98, "CCSD(T) on a cluster": -0.94, "HSE06-D3(BJ)": -0.95, "rev-vdW-DF2": -0.94, "RPBE": -0.62, "ωB97M-V on a cluster": -0.97}], "agreement": {"margin": 0.03, "all methods but CCSD(T) on a cluster and RPBE and ωB97M-V on a cluster": {"on_each_member's_sign": {"agree": 12, "disagree": 0}, "on_each_pair's_order": {"agree": 55, "disagree": 0, "too_close_to_tell": 11}}, "all methods": {"on_each_member's_sign": {"agree": 12, "disagree": 0}, "on_each_pair's_order": {"agree": 47, "disagree": 6, "too_close_to_tell": 13}}, "HSE06-D3(BJ) against r²SCAN+rVV10": {"on_each_member's_sign": {"agree": 12, "disagree": 0}, "on_each_pair's_order": {"agree": 56, "disagree": 0, "too_close_to_tell": 10}, "mean_difference": 0.0442, "mean_absolute_difference_as_percent_of_the_mean_size": 5.4, "mean_absolute_difference_in_changes_between_members_as_percent_of_their_mean_size": 3.4}, "rev-vdW-DF2 against r²SCAN+rVV10": {"on_each_member's_sign": {"agree": 12, "disagree": 0}, "on_each_pair's_order": {"agree": 55, "disagree": 0, "too_close_to_tell": 11}, "mean_difference": -0.0142, "mean_absolute_difference_as_percent_of_the_mean_size": 6.9, "mean_absolute_difference_in_changes_between_members_as_percent_of_their_mean_size": 10.8}, "CCSD(T) on a cluster against r²SCAN+rVV10": {"on_each_member's_sign": {"agree": 12, "disagree": 0}, "on_each_pair's_order": {"agree": 55, "disagree": 0, "too_close_to_tell": 11}, "mean_difference": 0.0525, "mean_absolute_difference_as_percent_of_the_mean_size": 6.7, "mean_absolute_difference_in_changes_between_members_as_percent_of_their_mean_size": 4.7}, "RPBE against r²SCAN+rVV10": {"on_each_member's_sign": {"agree": 12, "disagree": 0}, "on_each_pair's_order": {"agree": 49, "disagree": 1, "too_close_to_tell": 16}, "mean_difference": 0.297, "mean_absolute_difference_as_percent_of_the_mean_size": 36.6, "mean_absolute_difference_in_changes_between_members_as_percent_of_their_mean_size": 13.5}, "ωB97M-V on a cluster against r²SCAN+rVV10": {"on_each_member's_sign": {"agree": 12, "disagree": 0}, "on_each_pair's_order": {"agree": 57, "disagree": 0, "too_close_to_tell": 9}, "mean_difference": 0.0325, "mean_absolute_difference_as_percent_of_the_mean_size": 4.0, "mean_absolute_difference_in_changes_between_members_as_percent_of_their_mean_size": 3.4}}}]}